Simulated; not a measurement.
{"formula": "Sc2Ag", "space_group": "Pnma", "property": "optical response and colour of a metal", "method": {"name": "r²SCAN", "program": "dft", "known_error": "In our tests on 21 metals, its reflectance near 633 nm missed the measured one by 4 percentage points in the median, but by 19 to 28 in copper, TiN and AuAl₂, and in an earlier test by 38 in VN."}, "notes": ["The spectrum is that of independent particles, without local fields or spin–orbit coupling. The free electrons' damping isn't calculated, but taken as 0.1 eV. The transitions between bands are smeared by 0.1 eV, and their lifetimes, which would smooth peaks and dips, are left out.", "A reflectance is a flat surface's at normal incidence, and the colour is that of its mirror reflection in daylight. They and ε are means over polarisations. The film is free-standing and has that mean ε, and the sunlight is AM1.5G. The sphere is far smaller than the wavelength, and a value for a range is a mean over photon energy.", "r²SCAN puts the filled d bands of Ag too high, so any transitions from them begin too low, in a true metal by some tenths of an eV.", "The lowest plasmon is taken as the first energy at which ε₁ rises through zero with an ε₂ under 2, or under 5 if that zero is sharp. The strongest peak of energy loss can lie far higher. Over 8 eV ε₁ often grazes zero, so the plasmon can be many eV wide, and another zero could have counted. Its energy hasn't been tested against measurement."], "structure": {"cell": {"a": 6.442, "b": 4.773, "c": 8.472}, "sites": [["Sc", "4c", 0.0188, 0.25, 0.1928], ["Sc", "4c", 0.1574, 0.25, 0.5763], ["Ag", "4c", 0.2348, 0.25, 0.9003]], "relaxed_in": "r²SCAN", "starting_structure": "a calculated one from the Open Quantum Materials Database"}, "values": {"unscreened_plasma_energy_of_free_electrons_eV": 1.74, "least_unscreened_plasma_energy_over_polarisations_eV": 1.36, "polarisation_of_plasmon_and_onset": "along b", "lowest_plasmon_eV": 12.02, "interband_onset_eV": null, "reflectance_percent": {"450 nm": 46, "550 nm": 46, "633 nm": 47, "650 nm": 49}, "permittivity_at_633_nm": {"ε1": -0.84, "ε2": 13}, "interband_ε2": {"0.5 eV": 51, "0.75 eV": 39, "1 eV": 35, "1.25 eV": 26, "1.5 eV": 24, "2 eV": 13, "3 eV": 11, "5 eV": 3.8}, "plasmonic_quality_−ε1/ε2_at_633_nm": 0.07, "colour_CIELAB": {"L*": 73, "a*": 2, "b*": -1, "C*": 2}, "sunlight_absorbed_by_an_opaque_piece_percent": 46, "daylight_through_a_10_nm_film_percent": 34, "width_of_hyperbolic_range_eV": 0.0, "absorption_of_a_small_sphere_in_water_um2_per_um3": {"400 to 700 nm": 20, "700 to 1350 nm": 6.3}, "mean_interband_ε2_from_800_to_2500_nm": 33}, "ground_state": {"method": "r²SCAN", "program": "dft", "energy_above_hull_meV_per_atom": 0, "magnetic_order": "none"}, "notes_on_the_results": {"notes": ["The free electrons' plasma energy is 1.74 eV (1.4 along a, 2.1 along b and 1.6 along c). The plasmon is given for light polarised along b, where the crystal conducts best. That polarisation's ε₁ first rises through zero at 0.63 eV, but with an ε₂ of 41 that is too damped to count as a plasmon. The lowest zero that is sharp, or has little loss, is the plasmon at 12.02 eV.", "Up to 8 eV, the mean ε₂ of the transitions between bands has a local peak of 8.4 at 6.2 eV. For light polarised along b, the ε₂ of the transitions between bands is already over 1 at 0.3 eV, the lowest energy that is looked at, so no onset is given. A clear window, in which it stays under 1 just above the plasmon, is looked for only where the plasmon lies under 5 eV.", "At 633 nm, by axis, ε is −2.8 + 15i along a, 2.7 + 10i along b and −2.4 + 13i along c. Depending on the polarisation, it reflects 53% along a, 38% along b and 51% along c, a contrast of 15 points.", "Between 0.5 and 5 eV, a small sphere of it in water absorbs with its most prominent peak at 4.40 eV, where its cross-section for each volume is 75 μm² per μm³ and ε is −1.0 + 4.4i for the polarisation that absorbs most. The sphere's plasmon needs ε₁ near −3.5 and a small ε₂.", "From 1.84 eV to 2.80 eV, ε₁ is negative for one polarisation and positive for another, and that is the widest of several such stretches. But to count as hyperbolic it has to be larger in size than ε₂ in both, and no such range is 0.05 eV wide. Within that stretch it comes nearest at 1.93 eV, where ε is −2.9 + 16i along a, 2.1 + 9.7i along b and −2.9 + 14i along c."]}, "run_times": {"this_property": ["r²SCAN single point with independent-particle optics (12 atoms, 224 k-points, 112-point k-mesh for the optics, 197 bands, k·p interpolation between the k-points): 2.3 min on 4 vCPUs (AMD EPYC)."]}}